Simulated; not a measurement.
{"series": "Gases splitting across Mg–O in amorphous MgAl₂O₄", "what_changes": "the gas", "about": "These values are gathered from the members' own records, and the series may have further members that aren't given here. A pair of members is compared in the methods that have both. The methods disagree on it if two put it in opposite orders, each by more than any stated margin, and it's otherwise too close to tell if one is within that margin. Signs are counted likewise. A percentage is null where the mean size is within the margin. Agreement between methods doesn't show that they're right.", "quantities": [{"quantity": "the lowest top over the free gas, in eV", "methods_and_checks": ["Plane-wave PAW DFT in VASP 6.6.1, at Γ, in periodic amorphous cells with no surface, which a learned potential quenched or annealed and DFT relaxed. The learned potential PET-MAD searched the bonds, and r²SCAN+rVV10 repeated a few. The other methods are single points at its structures. A molecule H–Y splits across a bond M–X, to give M–Y and X–H. It reacts, with no second one to help it, and energies have no zero-point term. A top is a path's highest saddle, and its barrier counts from the lowest minimum found before it, inside the film. A lowest value is among the few bonds that DFT repeated, and a typical one is a mean over about three near the potential's median. Energies over the free gas include the strain of making room in a cell of fixed volume, which a surface would spare, and which can outweigh the bonds' own energies in a dense film or for a large molecule. At a metal, Y usually ends among several cations, of which M is only one and needn't be the nearest, so a film's different bonds can give much the same products. In a silicate X may have no second Si, so that the reaction there cuts no bridge between two Si. These reactions missed our thin check against measurements: the lowest energies of reaction were about 1.1 eV (530%) too low, the measured ones lay between our lowest and typical ones, and one of three orders was wrong. In small molecules all four functionals put such tops about 0.2 eV (15%) under CCSD(T)'s, so their agreement doesn't bound the error. A typical value is also unsure by about 0.2 eV (11 to 27%), from the choice of bonds. In films with a metal, a harder search moved values by up to 0.4 eV (about half their size), and a large molecule's typical ones by far more."], "members": [{"member": "H₂O", "note": "Of the 6 bonds studied, the molecule falls apart with no barrier once it's put there at 1. The lowest start with no barrier lies about 0.2 eV under the free gas, in r²SCAN+rVV10.", "r²SCAN+rVV10": -0.33, "r²SCAN": -0.05, "rev-vdW-DF2": -0.31, "PBE0-D3(BJ)": -0.17}, {"member": "HF", "note": "Of the 6 bonds studied, the molecule falls apart from a start with the bond already open at 1 and falls apart with no barrier once it's put there at 3. The lowest start from which it falls apart lies about 0.3 eV over the free gas, in r²SCAN+rVV10. By the potential, the molecule splits at another bond first at 9 of 24 random bonds, so it may have easier ways to react. M and X stay bonded.", "r²SCAN+rVV10": -0.5, "r²SCAN": -0.31, "rev-vdW-DF2": -0.36, "PBE0-D3(BJ)": -0.36}], "agreement": {"margin": 0.1, "all methods": {"on_each_member's_sign": {"agree": 1, "disagree": 0, "too_close_to_tell": 1}, "on_each_pair's_order": {"agree": 0, "disagree": 0, "too_close_to_tell": 1}}, "r²SCAN against r²SCAN+rVV10": {"on_each_member's_sign": {"agree": 1, "disagree": 0, "too_close_to_tell": 1}, "on_each_pair's_order": {"agree": 1, "disagree": 0}, "mean_difference": 0.235, "mean_absolute_difference_as_percent_of_the_mean_size": 56.6, "mean_absolute_difference_in_changes_between_members_as_percent_of_their_mean_size": 52.9}, "rev-vdW-DF2 against r²SCAN+rVV10": {"on_each_member's_sign": {"agree": 2, "disagree": 0}, "on_each_pair's_order": {"agree": 0, "disagree": 0, "too_close_to_tell": 1}, "mean_difference": 0.08, "mean_absolute_difference_as_percent_of_the_mean_size": 19.3, "mean_absolute_difference_in_changes_between_members_as_percent_of_their_mean_size": 70.6}, "PBE0-D3(BJ) against r²SCAN+rVV10": {"on_each_member's_sign": {"agree": 2, "disagree": 0}, "on_each_pair's_order": {"agree": 1, "disagree": 0}, "mean_difference": 0.15, "mean_absolute_difference_as_percent_of_the_mean_size": 36.1, "mean_absolute_difference_in_changes_between_members_as_percent_of_their_mean_size": 11.8}}}, {"quantity": "the barrier at the bond with the lowest top, in eV", "methods_and_checks": ["Plane-wave PAW DFT in VASP 6.6.1, at Γ, in periodic amorphous cells with no surface, which a learned potential quenched or annealed and DFT relaxed. The learned potential PET-MAD searched the bonds, and r²SCAN+rVV10 repeated a few. The other methods are single points at its structures. A molecule H–Y splits across a bond M–X, to give M–Y and X–H. It reacts, with no second one to help it, and energies have no zero-point term. A top is a path's highest saddle, and its barrier counts from the lowest minimum found before it, inside the film. A lowest value is among the few bonds that DFT repeated, and a typical one is a mean over about three near the potential's median. Energies over the free gas include the strain of making room in a cell of fixed volume, which a surface would spare, and which can outweigh the bonds' own energies in a dense film or for a large molecule. At a metal, Y usually ends among several cations, of which M is only one and needn't be the nearest, so a film's different bonds can give much the same products. In a silicate X may have no second Si, so that the reaction there cuts no bridge between two Si. These reactions missed our thin check against measurements: the lowest energies of reaction were about 1.1 eV (530%) too low, the measured ones lay between our lowest and typical ones, and one of three orders was wrong. In small molecules all four functionals put such tops about 0.2 eV (15%) under CCSD(T)'s, so their agreement doesn't bound the error. A typical value is also unsure by about 0.2 eV (11 to 27%), from the choice of bonds. In films with a metal, a harder search moved values by up to 0.4 eV (about half their size), and a large molecule's typical ones by far more."], "members": [{"member": "H₂O", "note": "Of the 6 bonds studied, the molecule falls apart with no barrier once it's put there at 1.", "r²SCAN+rVV10": 0.02, "r²SCAN": 0.02, "rev-vdW-DF2": -0.01, "PBE0-D3(BJ)": 0.04}, {"member": "HF", "note": "Of the 6 bonds studied, the molecule falls apart from a start with the bond already open at 1 and falls apart with no barrier once it's put there at 3. By the potential, the molecule splits at another bond first at 9 of 24 random bonds, so it may have easier ways to react. M and X stay bonded.", "r²SCAN+rVV10": 0.12, "r²SCAN": 0.12, "rev-vdW-DF2": 0.12, "PBE0-D3(BJ)": 0.12}], "agreement": {"margin": 0.1, "all methods": {"on_each_member's_sign": {"agree": 1, "disagree": 0, "too_close_to_tell": 1}, "on_each_pair's_order": {"agree": 0, "disagree": 0, "too_close_to_tell": 1}}, "r²SCAN against r²SCAN+rVV10": {"on_each_member's_sign": {"agree": 1, "disagree": 0, "too_close_to_tell": 1}, "on_each_pair's_order": {"agree": 0, "disagree": 0, "too_close_to_tell": 1}, "mean_difference": 0.0, "mean_absolute_difference_as_percent_of_the_mean_size": null, "mean_absolute_difference_in_changes_between_members_as_percent_of_their_mean_size": null}, "rev-vdW-DF2 against r²SCAN+rVV10": {"on_each_member's_sign": {"agree": 1, "disagree": 0, "too_close_to_tell": 1}, "on_each_pair's_order": {"agree": 0, "disagree": 0, "too_close_to_tell": 1}, "mean_difference": -0.015, "mean_absolute_difference_as_percent_of_the_mean_size": null, "mean_absolute_difference_in_changes_between_members_as_percent_of_their_mean_size": null}, "PBE0-D3(BJ) against r²SCAN+rVV10": {"on_each_member's_sign": {"agree": 1, "disagree": 0, "too_close_to_tell": 1}, "on_each_pair's_order": {"agree": 0, "disagree": 0, "too_close_to_tell": 1}, "mean_difference": 0.01, "mean_absolute_difference_as_percent_of_the_mean_size": null, "mean_absolute_difference_in_changes_between_members_as_percent_of_their_mean_size": null}}}, {"quantity": "the lowest energy of reaction, in eV", "methods_and_checks": ["Plane-wave PAW DFT in VASP 6.6.1, at Γ, in periodic amorphous cells with no surface, which a learned potential quenched or annealed and DFT relaxed. The learned potential PET-MAD searched the bonds, and r²SCAN+rVV10 repeated a few. The other methods are single points at its structures. A molecule H–Y splits across a bond M–X, to give M–Y and X–H. It reacts, with no second one to help it, and energies have no zero-point term. A top is a path's highest saddle, and its barrier counts from the lowest minimum found before it, inside the film. A lowest value is among the few bonds that DFT repeated, and a typical one is a mean over about three near the potential's median. Energies over the free gas include the strain of making room in a cell of fixed volume, which a surface would spare, and which can outweigh the bonds' own energies in a dense film or for a large molecule. At a metal, Y usually ends among several cations, of which M is only one and needn't be the nearest, so a film's different bonds can give much the same products. In a silicate X may have no second Si, so that the reaction there cuts no bridge between two Si. These reactions missed our thin check against measurements: the lowest energies of reaction were about 1.1 eV (530%) too low, the measured ones lay between our lowest and typical ones, and one of three orders was wrong. In small molecules all four functionals put such tops about 0.2 eV (15%) under CCSD(T)'s, so their agreement doesn't bound the error. A typical value is also unsure by about 0.2 eV (11 to 27%), from the choice of bonds. In films with a metal, a harder search moved values by up to 0.4 eV (about half their size), and a large molecule's typical ones by far more."], "members": [{"member": "H₂O", "note": "With the gas taken from the path's start, the film relaxes to a form 0.34 eV over its first, so energies over the bare film may be too high by as much, and the barrier off by as much.", "r²SCAN+rVV10": -1.0, "r²SCAN": -0.73, "rev-vdW-DF2": -0.88, "PBE0-D3(BJ)": -0.87}, {"member": "HF", "note": "M and X stay bonded. With the gas taken from the path's start, the film relaxes to a form 0.51 eV over its first, so energies over the bare film may be too high by as much.", "r²SCAN+rVV10": -1.93, "r²SCAN": -1.73, "rev-vdW-DF2": -1.65, "PBE0-D3(BJ)": -1.73}], "agreement": {"margin": 0.1, "all methods": {"on_each_member's_sign": {"agree": 2, "disagree": 0}, "on_each_pair's_order": {"agree": 1, "disagree": 0}}, "r²SCAN against r²SCAN+rVV10": {"on_each_member's_sign": {"agree": 2, "disagree": 0}, "on_each_pair's_order": {"agree": 1, "disagree": 0}, "mean_difference": 0.235, "mean_absolute_difference_as_percent_of_the_mean_size": 16.0, "mean_absolute_difference_in_changes_between_members_as_percent_of_their_mean_size": 7.5}, "rev-vdW-DF2 against r²SCAN+rVV10": {"on_each_member's_sign": {"agree": 2, "disagree": 0}, "on_each_pair's_order": {"agree": 1, "disagree": 0}, "mean_difference": 0.2, "mean_absolute_difference_as_percent_of_the_mean_size": 13.7, "mean_absolute_difference_in_changes_between_members_as_percent_of_their_mean_size": 17.2}, "PBE0-D3(BJ) against r²SCAN+rVV10": {"on_each_member's_sign": {"agree": 2, "disagree": 0}, "on_each_pair's_order": {"agree": 1, "disagree": 0}, "mean_difference": 0.165, "mean_absolute_difference_as_percent_of_the_mean_size": 11.3, "mean_absolute_difference_in_changes_between_members_as_percent_of_their_mean_size": 7.5}}}, {"quantity": "a typical energy of reaction, in eV", "methods_and_checks": ["Plane-wave PAW DFT in VASP 6.6.1, at Γ, in periodic amorphous cells with no surface, which a learned potential quenched or annealed and DFT relaxed. The learned potential PET-MAD searched the bonds, and r²SCAN+rVV10 repeated a few. The other methods are single points at its structures. A molecule H–Y splits across a bond M–X, to give M–Y and X–H. It reacts, with no second one to help it, and energies have no zero-point term. A top is a path's highest saddle, and its barrier counts from the lowest minimum found before it, inside the film. A lowest value is among the few bonds that DFT repeated, and a typical one is a mean over about three near the potential's median. Energies over the free gas include the strain of making room in a cell of fixed volume, which a surface would spare, and which can outweigh the bonds' own energies in a dense film or for a large molecule. At a metal, Y usually ends among several cations, of which M is only one and needn't be the nearest, so a film's different bonds can give much the same products. In a silicate X may have no second Si, so that the reaction there cuts no bridge between two Si. These reactions missed our thin check against measurements: the lowest energies of reaction were about 1.1 eV (530%) too low, the measured ones lay between our lowest and typical ones, and one of three orders was wrong. In small molecules all four functionals put such tops about 0.2 eV (15%) under CCSD(T)'s, so their agreement doesn't bound the error. A typical value is also unsure by about 0.2 eV (11 to 27%), from the choice of bonds. In films with a metal, a harder search moved values by up to 0.4 eV (about half their size), and a large molecule's typical ones by far more."], "members": [{"member": "H₂O", "note": "It's over 3 bonds. M and X stay bonded at 1 of them.", "r²SCAN+rVV10": 0.53, "r²SCAN": 0.76, "rev-vdW-DF2": 0.92, "PBE0-D3(BJ)": 0.51}, {"member": "HF", "note": "It's over 3 bonds. The potential found a path of this reaction's own at only 11 of 24 random bonds.", "r²SCAN+rVV10": -0.87, "r²SCAN": -0.69, "rev-vdW-DF2": -0.55, "PBE0-D3(BJ)": -0.76}], "agreement": {"margin": 0.1, "all methods": {"on_each_member's_sign": {"agree": 2, "disagree": 0}, "on_each_pair's_order": {"agree": 1, "disagree": 0}}, "r²SCAN against r²SCAN+rVV10": {"on_each_member's_sign": {"agree": 2, "disagree": 0}, "on_each_pair's_order": {"agree": 1, "disagree": 0}, "mean_difference": 0.205, "mean_absolute_difference_as_percent_of_the_mean_size": 29.3, "mean_absolute_difference_in_changes_between_members_as_percent_of_their_mean_size": 3.6}, "rev-vdW-DF2 against r²SCAN+rVV10": {"on_each_member's_sign": {"agree": 2, "disagree": 0}, "on_each_pair's_order": {"agree": 1, "disagree": 0}, "mean_difference": 0.355, "mean_absolute_difference_as_percent_of_the_mean_size": 50.7, "mean_absolute_difference_in_changes_between_members_as_percent_of_their_mean_size": 5.0}, "PBE0-D3(BJ) against r²SCAN+rVV10": {"on_each_member's_sign": {"agree": 2, "disagree": 0}, "on_each_pair's_order": {"agree": 1, "disagree": 0}, "mean_difference": 0.045, "mean_absolute_difference_as_percent_of_the_mean_size": 9.3, "mean_absolute_difference_in_changes_between_members_as_percent_of_their_mean_size": 9.3}}}]}